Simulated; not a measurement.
{"formula": "La2MgZn3", "space_group": "P-3m1", "property": "electric field gradients and quadrupole couplings", "method": {"name": "r²SCAN", "program": "dft", "known_error": "In our tests on 74 crystals, 83 quadrupole couplings of various elements lay typically 10% from the measured ones, and within 25% four times in five, though small ones can be far off."}, "notes": ["The gradients are for atoms at rest. Vzz is the tensor's principal value of largest size. A coupling is the size of eQVzz/h, for the isotope's tabulated quadrupole moment Q (Stone, IAEA, INDC(NDS)-0833, 2021). A site's number counts its element's sites in the structure's order."], "caution": "Some of these results are doubtful; see the notes after them.", "structure": {"cell": {"a": 5.063, "c": 12.853}, "sites": [["La", "1a", 0, 0, 0], ["La", "1b", 0, 0, 0.5], ["La", "2d", "1/3", "2/3", 0.1862], ["Mg", "2d", "1/3", "2/3", 0.6595], ["Zn", "2c", 0, 0, 0.2588], ["Zn", "2d", "1/3", "2/3", 0.4197], ["Zn", "2d", "1/3", "2/3", 0.9016]], "relaxed_in": "r²SCAN", "starting_structure": "a guess, made by putting other elements into a known structure and scaling its cell"}, "values": {"sites": {"La1": {"Vzz_1e21_V_per_m2": -5.5, "asymmetry": 0.0, "Vzz_axis": "along c (towards a neighbouring Zn)", "isotope": "139La", "quadrupole_coupling_size_MHz": 27.4, "highest_NQR_line_MHz": 5.87}, "La2": {"Vzz_1e21_V_per_m2": -2.32, "asymmetry": 0.0, "Vzz_axis": "along c (towards a neighbouring Zn)", "isotope": "139La", "quadrupole_coupling_size_MHz": 11.6, "highest_NQR_line_MHz": 2.48}, "La3": {"Vzz_1e21_V_per_m2": 2.72, "asymmetry": 0.0, "Vzz_axis": "along c (towards a neighbouring Zn)", "isotope": "139La", "quadrupole_coupling_size_MHz": 13.6, "highest_NQR_line_MHz": 2.91}, "Mg": {"Vzz_1e21_V_per_m2": 0.33, "asymmetry": 0.0, "isotope": "25Mg", "quadrupole_coupling_size_MHz": 1.6, "highest_NQR_line_MHz": 0.481}, "Zn1": {"Vzz_1e21_V_per_m2": -1.68, "asymmetry": 0.0, "isotope": "67Zn", "quadrupole_coupling_size_MHz": 4.95, "highest_NQR_line_MHz": 1.49}, "Zn2": {"Vzz_1e21_V_per_m2": 1.22, "asymmetry": 0.0, "isotope": "67Zn", "quadrupole_coupling_size_MHz": 3.6, "highest_NQR_line_MHz": 1.08}, "Zn3": {"Vzz_1e21_V_per_m2": -1.19, "asymmetry": 0.0, "isotope": "67Zn", "quadrupole_coupling_size_MHz": 3.51, "highest_NQR_line_MHz": 1.05}}}, "ground_state": {"method": "r²SCAN", "program": "dft", "energy_above_hull_meV_per_atom": 36, "magnetic_order": "none"}, "notes_on_the_results": {"notes": ["At Mg, Zn1, Zn2 and Zn3, a coarser mesh of k-points may change the gradient by up to a quarter, or by 0.04 × 10²¹ V/m² where it is small."]}, "run_times": {"this_property": ["r²SCAN single point with electric field gradients (12 atoms, 845 k-points): 14 s on 16 vCPUs (AMD EPYC).", "r²SCAN single point with electric field gradients (12 atoms, 400 k-points): 26 s on 4 vCPUs (AMD EPYC).", "Together these used 5.5 vCPU-minutes."]}}